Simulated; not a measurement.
{"formula": "MnSc2O4", "space_group": "Fd-3m", "property": "lattice thermal conductivity", "of": {"temperature_K": 600}, "method": {"name": "the phonons' Boltzmann equation with three-phonon, four-phonon and isotope scattering but none by spins, and wave-like tunnelling between branches, on forces from r²SCAN+U", "program": "The DFT code, phono3py 4.13 and FourPhonon 1.3, with our own scripts for the force constants", "known_error": "In our test of r²SCAN near 300 K on 44 crystals that are bonded in three dimensions, it lay typically 13% above single crystals' measured values and 50% above polycrystals', and one in ten was off by a factor of 2. None of those was a metal or a magnet, or held hydrogen."}, "notes": ["The crystal is taken as perfectly ordered, and any mixing of its elements on one kind of site, as in a solid solution, would usually lower the conductivity, and greatly if their masses differ widely.", "The conductivity is a mean over directions, for the perfect lattice as it is at 0 K, whether or not that survives to this temperature.", "The force constants were fitted to the forces in 44 randomly displaced supercells, with Born charges found by perturbation theory with PBEsol+U, on the crystal as relaxed in that, with a U of 3.9 eV on Mn.", "The forces are those of the antiferromagnetic state that was calculated, at 0 K. Heat that the spins carry is left out, and so is their scattering of phonons. That scattering would lower the lattice's part, above all where the spins are disordered. In our test at 300 K, MnF₂, MnO and MnTe, and NiO and Fe₂O₃ with a U, came out at 0.7 to 1.4 times their measured conductivities, but Cr₂O₃ at 3.4 times.", "The strongest bonds set the cubic forces' share, which says little of a loosely held atom.", "The carriers' medians are weighted by the heat that each mode carries, and that of the free path needn't be the product of the other two. These medians follow whichever modes still carry the heat, so more scattering can raise them.", "Branches are counted from the lowest at each wavevector.", "The phonons' mesh has 729 wavevectors, and a listed mode's share of the heat is that of all its equivalent wavevectors together. The modes nearest Γ also stand for the longer waves that the mesh misses, so their shares, and those of the lowest frequencies, depend on the mesh.", "Tunnelling between branches is in the conductivity, and is left out of the shares of the heat and of the medians.", "The heat capacity and the diffusivity too are the vibrations' alone.", "Wavevectors q are in the reciprocal axes of the conventional cell.", "The remaining notes are on the crystal's structure and ground state.", "In our tests on oxides of divalent Mn or Ni, the gap in r²SCAN with a U was mostly too narrow, by up to 1.8 eV.", "r²SCAN+U can choose the wrong magnetic order, or give one to a crystal that really has none."], "structure": {"origin_choice": 2, "cell": {"a": 8.842}, "sites": [["Mn", "8a", 0.125, 0.125, 0.125], ["Sc", "16d", 0.5, 0.5, 0.5], ["O", "32e", 0.2614, 0.2614, 0.2614]], "relaxed_in": "r²SCAN+U (U = 1.7 eV on Mn)", "starting_structure": "a calculated one from the Open Quantum Materials Database"}, "values": {"conductivity_W_per_m_K": 8.1, "isotopically_pure_conductivity_W_per_m_K": 8.1, "conductivity_in_100_nm_grains_W_per_m_K": 5.3, "frequency_below_which_heat_is_carried_in_100_nm_grains_cm-1": {"50%": 95, "90%": 251}, "percent_of_heat_by_the_lowest_three_branches_in_100_nm_grains": 73, "lattice_thermal_diffusivity_mm2_per_s": 2.6, "isochoric_heat_capacity_MJ_per_m3_K": 3.14, "heat_carriers": {"median_free_path_nm": 43, "median_speed_km_per_s": 3.8, "median_lifetime_ps": 11, "percent_of_heat_capacity_that_carries_half_the_heat": 0.58}, "frequency_below_which_heat_is_carried_cm-1": {"50%": 71, "90%": 219}, "percent_of_heat_by_frequency_cm-1": {"0 to 50": 17, "50 to 100": 50, "100 to 150": 17, "150 to 200": 4, "200 to 250": 5, "250 to 300": 2, "over 300": 5}, "percent_of_heat_by_branch": {"1": 27, "2": 32, "3": 24, "4": 1, "5": 2, "6": 1, "7 to 42": 14}, "modes_that_carry_the_most_heat": [{"branch": 3, "at": "q = (1/9, 1/9, 1/9)", "equivalent_wavevectors": 8, "frequency_cm-1": 59, "speed_km_per_s": 8.0, "lifetime_ps": 24, "percent_of_heat": 9.9}, {"branch": 3, "at": "q = (2/9, 0, 0)", "equivalent_wavevectors": 6, "frequency_cm-1": 63, "speed_km_per_s": 7.4, "lifetime_ps": 20, "percent_of_heat": 4.9}, {"branch": 1, "at": "q = (1/3, 1/9, 1/9)", "equivalent_wavevectors": 24, "frequency_cm-1": 57, "speed_km_per_s": 4.2, "lifetime_ps": 20, "percent_of_heat": 4.7}, {"branch": 2, "at": "q = (1/9, 1/9, 1/9)", "equivalent_wavevectors": 8, "frequency_cm-1": 28, "speed_km_per_s": 3.8, "lifetime_ps": 46, "percent_of_heat": 4.2}, {"branch": 1, "at": "q = (1/9, 1/9, 1/9)", "equivalent_wavevectors": 8, "frequency_cm-1": 28, "speed_km_per_s": 3.8, "lifetime_ps": 46, "percent_of_heat": 4.2}, {"branch": 3, "at": "q = (1/3, 1/9, 1/9)", "equivalent_wavevectors": 24, "frequency_cm-1": 105, "speed_km_per_s": 6.8, "lifetime_ps": 5.9, "percent_of_heat": 3.7}, {"branch": 2, "at": "q = (1/3, 1/9, 1/9)", "equivalent_wavevectors": 24, "frequency_cm-1": 58, "speed_km_per_s": 3.8, "lifetime_ps": 18, "percent_of_heat": 3.6}, {"branch": 2, "at": "q = (2/9, 0, 0)", "equivalent_wavevectors": 6, "frequency_cm-1": 37, "speed_km_per_s": 4.3, "lifetime_ps": 42, "percent_of_heat": 3.5}], "heat_capacity_weighted_anharmonic_linewidth_percent_of_frequency": 3.2, "cubic_forces_at_classical_thermal_displacements_percent_of_harmonic": 22, "four_phonon_percent_of_heat_carrying_phonons_scattering": 8, "tunnelling_percent_of_conductivity": 8}, "ground_state": {"method": "r²SCAN+U", "program": "dft", "energy_above_hull_meV_per_atom": 0, "magnetic_order": "antiferromagnetic"}, "notes_on_the_results": {"notes": ["The conductivity would be 8% higher without four-phonon scattering, and unchanged in the relaxation-time approximation.", "Our own correction for the longest sound waves, which phono3py's mesh samples poorly, gives 14% of the conductivity.", "The grains' walls are taken to scatter every phonon. The conductivity in grains includes 0.68 W/(m K) of tunnelling, which was calculated again with the walls' scattering added to the modes' widths.", "Tunnelling isn't calculated again for the mean values without four-phonon scattering and with one isotope of each element, but is held at 0.69 W/(m K).", "By the fitted force constants, the lowest optical mode at Γ is 129 cm⁻¹, with 87% of its kinetic energy on Sc and 13% on O; and the lowest mode of the waves that double the cell, at L, is 94 cm⁻¹, moving the atoms mostly across the wavevector, with 52% of its kinetic energy on Sc, 27% on O and 22% on Mn. A mode can be low because its atoms are heavy, so these shares needn't show which atom is held most loosely.", "A separate calculation of its harmonic spectrum, by frozen waves, found no imaginary mode at its own wavevectors."]}, "run_times": {"this_property": ["Drawing of randomly displaced supercells: 1 s on 4 vCPUs (AMD EPYC).", "r²SCAN+U single point, 23 runs (spin-polarised): from 20 s (56 atoms, 4 k-points) to 2.8 min (70 atoms, 4 k-points) on 4 vCPUs, summing to 22 min.", "r²SCAN+U single point, 24 runs (spin-polarised): from 9 s (42 atoms, 2×2×2 k-mesh) to 34 s (70 atoms, 9 k-points) on 16 vCPUs, summing to 6.8 min.", "r²SCAN+U single point (70 atoms, 2×2×2 k-mesh, spin-polarised): 4 s on one H100 GPU.", "PBEsol+U single point, 2 runs (14 atoms, spin-polarised): 11 s (4×4×4 k-mesh) and 14 s (6×6×6 k-mesh) on 4 vCPUs (Intel Xeon).", "PBEsol+U relaxation (14 atoms, 4×4×4 k-mesh, spin-polarised, 5 steps): 13 s on 4 vCPUs (AMD EPYC).", "PBEsol+U single point with band energies, 2 runs (14 atoms, 6×6×6 k-mesh, spin-polarised): 12 s (bands at 9 k-points) and 20 s (bands at 32 k-points) on 4 vCPUs (Intel Xeon).", "PBEsol+U DFPT permittivity and Born charges with their ground state (14 atoms, 4×4×4 k-mesh, 4×4×4 k-mesh for the field's response in a reduced basis, spin-polarised): 2.0 min on 4 vCPUs (AMD EPYC).", "phono3py and FourPhonon, phonon Boltzmann transport with three-phonon scattering and randomly sampled four-phonon processes, after a fit of force constants to given forces (14 atoms, 729 three-phonon q-points): 80 s on 16 vCPUs (Intel Xeon).", "Together these used 3.9 vCPU-hours and 4 s of an H100."]}}